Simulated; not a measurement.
{"formula": "Cu2TaF8", "space_group": "P-3m1", "property": "magnetocrystalline anisotropy and orbital moments", "method": {"name": "r²SCAN with spin–orbit coupling, by second variation with a local stand-in for r²SCAN's exchange–correlation kernel in the spins' response", "program": "dft", "known_error": "On 20 ferromagnetic metals in our tests, given their measured structures and orders, it had the measured easy direction for 15 and the anisotropy constant within a factor of two for 10, but another order can reverse its sign."}, "notes": ["These values belong to the calculated collinear order, which may well not be the real one, and another order would have others.", "The finest k-mesh has 2,304 points, with 89 empty bands and a smearing of 0.1 eV.", "An element's sites are numbered as they come in the structure.", "The remaining notes are on the crystal's structure and ground state.", "r²SCAN+U can choose the wrong magnetic order, or give one to a crystal that really has none."], "caution": "The crystal's structure or ground state is in some doubt; see the notes after the results.", "values": {"anisotropy_constant_MJ_per_m3": null}, "structure": {"cell": {"a": 6.486, "c": 3.989}, "sites": [["Cu", "2d", "1/3", "2/3", 0.2682], ["Ta", "1a", 0, 0, 0], ["F", "2d", "1/3", "2/3", 0.7669], ["F", "6i", 0.1431, 0.8569, 0.2557]], "relaxed_in": "r²SCAN+U (U = 3 eV on Cu)", "starting_structure": "a calculated one from the Alexandria database"}, "ground_state": {"method": "r²SCAN+U", "program": "dft", "energy_above_hull_meV_per_atom": 141, "magnetic_order": "ferromagnetic", "kind_of_order_is_decided_in_this_method": false}, "notes_on_the_results": {"notes": ["None of the figures below is given as a value, since it is an oxide or a halide that comes out as a metal, which is often false and then spoils the anisotropy.", "Spin–orbit coupling is added to the collinear state by second variation. In r²SCAN the spin moments within atomic spheres are Cu 0.42, F1 0.04 μB. This calculation leaves out the U, so its moments and gap differ from the ground state's. The net spin moment gives μ₀M = 0.08 T.", "The easy axis comes out as c. Spins at right angles to it, along a, cost 0.64 meV per magnetic atom more, so K = 1.42 MJ/m³.", "Orbital moments within atomic spheres, in second variation, with the spins along c and then along a, and positive where parallel to the atom's spin: Cu 0.005 and 0.075; F1 0.000 and −0.003 μB.", "The remaining notes are on the crystal's structure and ground state.", "The lowest calculated mixture of competing phases rests on the fitted energy of Cu, with which that metal's compounds are usually off by 0.1 eV for each of its atoms, and seldom by over 0.3. Alloys and other metal-rich compounds of Cu are left out in r²SCAN+U, and one of them might lower the mixture.", "The magnetic order is undecided, since the lowest states are too close to rank with confidence.", "The Cu ions lie on a symmetry axis and, by a rough count from the net moment, may have their d level partly filled, and no run started from a Jahn–Teller distortion that alternates from ion to ion. So r²SCAN+U could have missed a gap that needs such a distortion, or an order of the orbitals or charges.", "The ground state's Fermi level lies about 0.6 eV above a gap of about 1.2 eV, with 1 electron between them for every 11 atoms, and about 0.5 eV below a gap of about 0.7 eV, with 1 hole between them for every 11 atoms.", "The crystal comes out as a metal with its U, which suits insulators: a U favours moments, and an order of charges or orbitals that would open a gap can be missed."]}, "run_times": {"this_property": ["r²SCAN single point with force-theorem magnetic anisotropy, 2 runs (11 atoms, 288 k-points, spin-polarised): 26 s and 64 s (2,304-point k-mesh for the non-self-consistent bands) on 16 vCPUs (AMD EPYC).", "pymatgen, Ewald sums of magnetic dipoles: 1 s on 4 vCPUs (Intel Xeon).", "Together these used 24 vCPU-minutes."]}}